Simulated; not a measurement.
{"formula": "Ta2O5", "space_group": "C2/c", "property": "point defect", "of": {"defect": "interstitial Ti"}, "method": {"name": "r²SCAN supercell at one k-point, searched from several starting structures in PBEsol, relaxed in VASP, given its energies by single points in our DFT code, corrected for its size, and set against HSE06's band edges, with VASP's changes of energy in a larger supercell of 168 atoms", "program": "VASP 6.6.1 for the supercells' structures, with our DFT code for their energies, our DFT code for the band edges and the permittivity, and pydefect 0.10.1 for the correction", "known_error": "Twenty-nine levels of Ti to Cu, nearly all in tetrahedral semiconductors, were 0.2 eV from measured ones on average, but both in gaps of over 3.5 eV were 0.8 too high; formation energies were 0.5 eV off for Schottky and Frenkel pairs, nearly all in halides, and a like calculation of neutral oxygen vacancies was 0.8 eV off; those tests had no larger supercell. All those tests but the oxygen vacancies' had VASP's energies for the supercells, and not our DFT code's. The cells weren't relaxed again in our DFT code, which would usually change the energies only slightly. A capture's relaxation and emission peak are more sensitive to that."}, "notes": ["Charges from +4 to −2 were calculated, in a supercell of 70 atoms whose images lie 9.7 Å apart. There, at one mean-value k-point, away from Γ, VASP relaxed 43 defect structures with PBEsol, and then, with r²SCAN, the best at each charge that the defect held. A relaxation stops, often at its first step in the second functional, once it is predicted to gain under 4 meV more in the first or 8 meV in the second, and that gain is counted. One that runs out of steps may have up to 50 meV left. The size correction (after Kumagai and Oba) uses a static permittivity of 20 to 47 by axis.", "The remaining notes are on the crystal's structure and ground state.", "In a wide-gap oxide of Ti, V, Nb, Ta, Mo or W, the gap in r²SCAN is typically 0 to 15% below the measured edge of absorption, by our tests."], "caution": "Some of these results are doubtful; see the notes after them.", "structure": {"cell": {"a": 12.82, "b": 4.867, "c": 5.534, "beta": 103.83}, "sites": [["Ta", "8f", 0.1403, 0.2463, 0.2653], ["O", "4e", 0, 0.1032, 0.25], ["O", "8f", 0.1103, 0.4452, 0.975], ["O", "8f", 0.2049, 0.0707, 0.6276]], "relaxed_in": "r²SCAN", "starting_structure": "a calculated one from the Open Quantum Materials Database"}, "values": {"host_band_gap_eV": 4.69, "stable_charges": [4, 3, 2, 1, 0], "transition_levels": [{"charges": "+4/+3", "above_valence_band_eV": 3.49, "below_conduction_band_eV": 1.2}, {"charges": "+3/+2", "above_valence_band_eV": 3.81, "below_conduction_band_eV": 0.88}, {"charges": "+2/+1", "above_valence_band_eV": 4.02, "below_conduction_band_eV": 0.67}, {"charges": "+1/0", "above_valence_band_eV": 4.23, "below_conduction_band_eV": 0.47}], "formation_energy_with_fermi_level_at_valence_band_top_eV": {"+4": -13.92, "+3": -10.43, "+2": -6.62, "+1": -2.6, "0": 1.63, "-1": 6.38}, "formation_energy_with_fermi_level_in_mid_gap_eV": -4.54, "growth_for_these_energies": {"favours_the_defect": "most", "chemical_potentials_from_elements_at_0_K_eV": {"Ti": -1.76}, "in_equilibrium_with": ["solid TiTa₃O₆ (structure by analogy)", "solid TiTaO₄ from the Materials Project"]}, "unpaired_electrons": {"+4": 0, "+3": 1, "+2": null, "+1": null, "0": null}, "capture_of_a_carrier": {"charge_before": 3, "captures": "hole", "zero_phonon_line_eV": 3.49, "relaxation_energy_eV": null, "mean_phonon_energy_meV": null, "huang_rhys_factor": null, "classical_barrier_to_nonradiative_capture_eV": null, "emission_peak_if_radiative_eV": null, "emission_width_at_300_K_eV": null}}, "ground_state": {"method": "r²SCAN", "program": "our DFT code", "energy_above_hull_meV_per_atom": 0, "magnetic_order": "none"}, "notes_on_the_results": {"notes": ["Aligned by the mean electrostatic potential, HSE06's valence-band top lies 0.72 eV below r²SCAN's, and its conduction-band bottom 0.33 eV above r²SCAN's, whose gap is 3.64 eV with the supercell's settings. These values leave out spin–orbit coupling, which narrows the ground state's gap by 0.04 eV. Unless it is said below, a deep level stays put while those edges move, so its depth changes by that edge's shift.", "The formation energies and levels are from single points in our DFT code with r²SCAN, at the same k-point, on the structures that VASP relaxed: the perfect cell's and the defect's at charges of +4, +3, +2, +1, 0, −1 and −2. The elements' energies are our DFT code's too, as the chemical potentials are. The structures, the spins, the orbitals that decide which states count, the changes in the larger supercell and the relaxation that follows a capture are VASP's. So are r²SCAN's own gap and band edges above, and the energy by which the perfect crystal traps a carrier, which therefore compares only roughly with the energies here.", "With r²SCAN, VASP also relaxed the states that are stable or nearly so in a larger supercell, of 168 atoms whose images lie 12.8 Å apart, and corrected them likewise. That changed their energies by +0.19 eV at +4, +0.15 eV at +3, +0.07 eV at +2, +0.03 eV at +1, +0.05 eV at 0, +0.07 eV at −1 and +0.11 eV at −2. The results include those changes, while the structures, the relaxation that follows a capture and any other state's energy are the first cell's. Counting from the valence-band top, the first cell alone gave (+4/+3) at 3.52 eV; (+3/+2) at 3.90 eV; (+2/+1) at 4.06 eV; (+1/0) at 4.21 eV. A still larger cell might move the formation energy by up to as much again, either way.", "No negative state was found to be stable in the gap (though the crossing (0/−1) lies only 0.06 eV inside the conduction band).", "At a charge of +4, it has 6 O at 1.85 to 2.16 Å. At a charge of +3, with one unpaired electron and 68% of the atoms' spin on one Ti, it has 6 O at 1.90 to 2.15 Å. At a charge of +2, with two unpaired electrons and 54% of the atoms' spin on one Ti, it has 6 O at 1.97 to 2.20 Å. At a charge of +1, with one unpaired electron and 55% of the atoms' spin on one Ti, it has 6 O at 1.98 to 2.19 Å. At a charge of 0, it has 6 O at 2.00 to 2.17 Å.", "From its element at 0 K, whatever else that would form, it costs 1.76 eV less.", "At a charge of +3 the defect can capture a hole from the valence-band top, which frees 3.49 eV. The energy that the atoms then give to phonons is too sensitive to the small forces that were left on the initial structure, so it isn't given, and nor is what follows from it. Any error in HSE06's gap passes into these energies. Transitions within Ti's own d or f shells weren't calculated. The hole is taken from its band's edge, though by this method it first traps itself in this crystal, by 0.51 eV, which would lower the zero-phonon line by as much.", "Where Ti has a partly filled d or f shell, its levels are less sure, since r²SCAN misplaces such a shell. The spin isn't settled, since in the first supercell, with no unpaired electrons the charge of +2 lies only about 0.09 eV higher than with two; and with three unpaired electrons the charge of +1 lies only about 0.09 eV higher than with one; and with two unpaired electrons the charge of 0 lies only about 0.04 eV higher than with none.", "These numbers aren't settled, and are only for information. With the Fermi level at the valence-band top, the formation energy came out at 11.16 eV at a charge of −2.", "O₂ is taken as no richer than at 1000 K and 1 bar, and all else is at 0 K. With the Fermi level less than 3.48 eV above the valence-band top its energy is below zero, so it would form until it had pushed the Fermi level back.", "At a charge of −1, where it isn't stable, the last carriers may be the band's own, which only so small a cell holds near the defect. The charges +2 and +1 are stable by 0.11 eV at most, which is within this method's error, so they may not all be stable. Each charge's spin was chosen at a k-point that splits degenerate levels, and in PBEsol unless another came close there, so a higher one may be the true one. Only its likeliest places were calculated, so a lower one may have been missed. Only the nearest neighbours are listed, so longer bonds may be left out. In such a compound of Ta, HSE06's gap may be too wide as well as too narrow, and the levels' depths err with it. The edges' error also passes into the formation energies of charged states, and of those with a shallow or localised carrier.", "The functionals r²SCAN and HSE06 agree that this defect can turn positive (a donor level), and that it is stable at a charge of +4, +3, +2, +1 and 0. A level counts here however deep it is, and needn't dope the crystal. Further charges may be stable in HSE06. Of the levels that can be compared, (+4/+3) differs most: r²SCAN and HSE06 put it 74% and 70% of the way up their gaps, and differ by 4% of the gap. These results aren't independent: the hybrid starts from r²SCAN's structures and spins and tries no other charge, and r²SCAN takes HSE06's band edges. The defect wasn't calculated in DD-RSH-CAM. The programs differ too, since r²SCAN's energies are our DFT code's and a hybrid's are VASP's, which can account for part of any disagreement. In r²SCAN, the two programs put this defect's levels up to 0.06 eV apart, or 1.2% of the gap."]}, "run_times": {"this_property": ["Our DFT code, r²SCAN single point, 9 runs: from 4 s (14 atoms, 60 k-points) to 64 s (71 atoms, 1 k-point, spin-polarised, charged cell) on 4 vCPUs, summing to 5.8 min.", "Our DFT code, HSE06 single point with band energies (14 atoms, 36 k-points, bands at 7 k-points): 61 s on 16 vCPUs (AMD EPYC).", "Our DFT code, r²SCAN single point with band energies (14 atoms, 120 k-points, bands at 4 k-points): 8 s on 4 vCPUs (AMD EPYC).", "Our DFT code, r²SCAN DFPT Γ-point phonons, permittivity and Born charges with their ground state (14 atoms, 60 k-points, further k-points of its own for the field's response): 23 s on 16 vCPUs (AMD EPYC).", "pydefect, finite-size charge corrections, 50 runs: 2 to 4 s each on 4 vCPUs, summing to 2.0 min.", "Its runs, timed or not, include those on the perfect crystal, and any on an element, but not those behind its hull of competing phases."]}}